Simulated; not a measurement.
{"formula": "Ag6Ge2O7", "space_group": "P2_1", "property": "electric field gradients and quadrupole couplings", "method": {"name": "r²SCAN", "program": "dft", "known_error": "In our tests on 74 crystals, 83 quadrupole couplings of various elements lay typically 10% from the measured ones, and within 25% four times in five, though small ones can be far off."}, "notes": ["The gradients are for atoms at rest. Vzz is the tensor's principal value of largest size. A coupling is the size of eQVzz/h, for the isotope's tabulated quadrupole moment Q (Stone, IAEA, INDC(NDS)-0833, 2021). A site's number counts its element's sites in the structure's order.", "The remaining notes are on the crystal's structure and ground state.", "r²SCAN puts Cu's and Ag's filled d levels too high, so such a compound's gap is typically 0.8 to 1.5 eV too narrow, and can close."], "caution": "Some of these results are doubtful; see the notes after them.", "values": {"sites": {"Ag1": {"Vzz_1e21_V_per_m2": -16.4, "asymmetry": 0.46}, "Ag2": {"Vzz_1e21_V_per_m2": -5.35, "asymmetry": 0.66}, "Ag3": {"Vzz_1e21_V_per_m2": 9.34, "asymmetry": 0.61}, "Ag4": {"Vzz_1e21_V_per_m2": -14.0, "asymmetry": 0.22}, "Ag5": {"Vzz_1e21_V_per_m2": 14.4, "asymmetry": 0.75}, "Ag6": {"Vzz_1e21_V_per_m2": -12.9, "asymmetry": 0.6}, "Ag7": {"Vzz_1e21_V_per_m2": 11.3, "asymmetry": 0.41}, "Ag8": {"Vzz_1e21_V_per_m2": 9.61, "asymmetry": 0.91}, "Ag9": {"Vzz_1e21_V_per_m2": -10.7, "asymmetry": 0.42}, "Ag10": {"Vzz_1e21_V_per_m2": -12.6, "asymmetry": 0.9}, "Ag11": {"Vzz_1e21_V_per_m2": 14.0, "asymmetry": 0.86}, "Ag12": {"Vzz_1e21_V_per_m2": -15.3, "asymmetry": 0.18}, "Ge1": {"Vzz_1e21_V_per_m2": 4.45, "asymmetry": 0.96, "isotope": "73Ge", "quadrupole_coupling_size_MHz": 21.1, "highest_NQR_line_MHz": 3.24}, "Ge2": {"Vzz_1e21_V_per_m2": 6.39, "asymmetry": 0.69, "isotope": "73Ge", "quadrupole_coupling_size_MHz": 30.3, "highest_NQR_line_MHz": 4.84}, "Ge3": {"Vzz_1e21_V_per_m2": -4.4, "asymmetry": 0.87, "isotope": "73Ge", "quadrupole_coupling_size_MHz": 20.8, "highest_NQR_line_MHz": 3.25}, "Ge4": {"Vzz_1e21_V_per_m2": 6.62, "asymmetry": 0.71, "isotope": "73Ge", "quadrupole_coupling_size_MHz": 31.4, "highest_NQR_line_MHz": 5.01}, "O1": {"Vzz_1e21_V_per_m2": -7.73, "asymmetry": 0.94, "Vzz_axis": "at 88° to its shortest bond (to Ge)", "isotope": "17O", "quadrupole_coupling_size_MHz": 4.78, "highest_NQR_line_MHz": 1.28}, "O2": {"Vzz_1e21_V_per_m2": 10.5, "asymmetry": 0.68, "Vzz_axis": "at 25° to its shortest bond (to Ge)", "isotope": "17O", "quadrupole_coupling_size_MHz": 6.52, "highest_NQR_line_MHz": 1.82}, "O3": {"Vzz_1e21_V_per_m2": 7.26, "asymmetry": 0.78, "Vzz_axis": "towards a neighbouring Ge", "isotope": "17O", "quadrupole_coupling_size_MHz": 4.49, "highest_NQR_line_MHz": 1.23}, "O4": {"Vzz_1e21_V_per_m2": 10.0, "asymmetry": 0.84, "Vzz_axis": "at 29° to its shortest bond (to Ge)", "isotope": "17O", "quadrupole_coupling_size_MHz": 6.19, "highest_NQR_line_MHz": 1.68}, "O5": {"Vzz_1e21_V_per_m2": -8.06, "asymmetry": 0.82, "Vzz_axis": "at 90° to its shortest bond (to Ge)", "isotope": "17O", "quadrupole_coupling_size_MHz": 4.99, "highest_NQR_line_MHz": 1.36}, "O6": {"Vzz_1e21_V_per_m2": 6.2, "asymmetry": 0.27, "Vzz_axis": "towards a neighbouring Ge", "isotope": "17O", "quadrupole_coupling_size_MHz": 3.83, "highest_NQR_line_MHz": 1.13}, "O7": {"Vzz_1e21_V_per_m2": 7.19, "asymmetry": 0.58, "Vzz_axis": "towards a neighbouring Ge", "isotope": "17O", "quadrupole_coupling_size_MHz": 4.45, "highest_NQR_line_MHz": 1.26}, "O8": {"Vzz_1e21_V_per_m2": 5.89, "asymmetry": 0.26, "Vzz_axis": "towards a neighbouring Ge", "isotope": "17O", "quadrupole_coupling_size_MHz": 3.65, "highest_NQR_line_MHz": 1.08}, "O9": {"Vzz_1e21_V_per_m2": 6.09, "asymmetry": 0.17, "Vzz_axis": "at 13° to its shortest bond (to Ge)", "isotope": "17O", "quadrupole_coupling_size_MHz": 3.77, "highest_NQR_line_MHz": 1.13}, "O10": {"Vzz_1e21_V_per_m2": -7.09, "asymmetry": 0.84, "Vzz_axis": "at 88° to its shortest bond (to Ge)", "isotope": "17O", "quadrupole_coupling_size_MHz": 4.39, "highest_NQR_line_MHz": 1.19}, "O11": {"Vzz_1e21_V_per_m2": 6.18, "asymmetry": 0.2, "Vzz_axis": "at 12° to its shortest bond (to Ge)", "isotope": "17O", "quadrupole_coupling_size_MHz": 3.82, "highest_NQR_line_MHz": 1.14}, "O12": {"Vzz_1e21_V_per_m2": 6.04, "asymmetry": 0.23, "Vzz_axis": "at 16° to its shortest bond (to Ge)", "isotope": "17O", "quadrupole_coupling_size_MHz": 3.74, "highest_NQR_line_MHz": 1.11}, "O13": {"Vzz_1e21_V_per_m2": 5.72, "asymmetry": 0.36, "Vzz_axis": "towards a neighbouring Ge", "isotope": "17O", "quadrupole_coupling_size_MHz": 3.54, "highest_NQR_line_MHz": 1.04}, "O14": {"Vzz_1e21_V_per_m2": -7.47, "asymmetry": 0.94, "Vzz_axis": "at 88° to its shortest bond (to Ge)", "isotope": "17O", "quadrupole_coupling_size_MHz": 4.62, "highest_NQR_line_MHz": 1.24}}}, "structure": {"cell": {"a": 5.397, "b": 10.104, "c": 15.996, "beta": 89.58}, "sites": [["Ag", "2a", 0.1785, 0, 0.4241], ["Ag", "2a", 0.2716, 0.8096, 0.5844], ["Ag", "2a", 0.2798, 0.5068, 0.178], ["Ag", "2a", 0.2787, 0.0493, 0.2055], ["Ag", "2a", 0.2582, 0.3035, 0.8479], ["Ag", "2a", 0.2795, 0.0194, 0.9234], ["Ag", "2a", 0.2974, 0.8484, 0.0734], ["Ag", "2a", 0.2802, 0.0207, 0.6958], ["Ag", "2a", 0.3023, 0.2921, 0.0511], ["Ag", "2a", 0.2981, 0.3018, 0.3123], ["Ag", "2a", 0.2982, 0.2495, 0.5143], ["Ag", "2a", 0.3089, 0.5159, 0.6735], ["Ge", "2a", 0.2234, 0.7596, 0.8045], ["Ge", "2a", 0.2294, 0.5756, 0.9702], ["Ge", "2a", 0.2446, 0.5551, 0.4351], ["Ge", "2a", 0.289, 0.772, 0.2957], ["O", "2a", 0.0825, 0.8715, 0.2412], ["O", "2a", 0.0907, 0.677, 0.8917], ["O", "2a", 0.107, 0.6891, 0.7137], ["O", "2a", 0.1165, 0.6455, 0.3494], ["O", "2a", 0.1221, 0.6177, 0.528], ["O", "2a", 0.1118, 0.4155, 0.9554], ["O", "2a", 0.1348, 0.6399, 0.0662], ["O", "2a", 0.1286, 0.9262, 0.8119], ["O", "2a", 0.1431, 0.3902, 0.4236], ["O", "2a", 0.4308, 0.0596, 0.5683], ["O", "2a", 0.447, 0.8631, 0.3742], ["O", "2a", 0.4455, 0.0708, 0.0427], ["O", "2a", 0.4497, 0.2494, 0.1895], ["O", "2a", 0.5008, 0.6879, 0.2311]], "relaxed_in": "r²SCAN", "starting_structure": "a calculated one from the Materials Project"}, "ground_state": {"method": "r²SCAN", "program": "dft", "energy_above_hull_meV_per_atom": 17, "magnetic_order": "none"}, "notes_on_the_results": {"notes": ["By Löwdin's projections, O2's p orbital along the axis of Vzz holds 1.51 electrons, and the two across it 1.79 each on average; O4's p orbital along the axis of Vzz holds 1.51 electrons, and the two across it 1.78 each on average; O5's p orbital along the axis of Vzz holds 1.83 electrons, and the two across it 1.64 each on average. These counts move charge from anions to cations, so they compare only between sites with like neighbours, and to about 0.03 electron. In our tests such counts followed large changes of a gradient, but not always those of about 10%.", "Where the asymmetry is near 1, Vzz's sign and axis say little."]}, "run_times": {"this_property": ["r²SCAN single point with electric field gradients (60 atoms, 48 k-points): 97 s on 16 vCPUs (AMD EPYC).", "r²SCAN single point (60 atoms, 48 k-points): 1.9 min on 16 vCPUs (AMD EPYC).", "Together these used 55 vCPU-minutes."]}}